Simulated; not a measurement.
{"formula": "YbS2", "space_group": "P-1", "property": "a calculation that gave no result", "of": {"calculation": "the vibrations' shifts with pressure"}, "method": {"name": "the vibrations' shifts with pressure, for the crystal as relaxed in r²SCAN", "program": "dft"}, "notes": ["The remaining notes are on the crystal's structure and ground state.", "r²SCAN binds trivalent Yb too weakly, by about 0.6 eV for each Yb atom beyond its usual error, and divalent YbCl₂ by 0.4, in our tests against measurement. It also puts Yb's filled 4f levels too high, which narrows the gap of a compound of divalent Yb or closes it.", "r²SCAN can give a metal moments that are too large, or that the real one lacks, and can choose the wrong order."], "caution": "The crystal's structure or ground state is in some doubt; see the notes after the results.", "structure": {"cell": {"a": 7.78, "b": 8.106, "c": 9.097, "alpha": 70.22, "beta": 85.54, "gamma": 70.67}, "sites": [["Yb", "2i", 0.0579, 0.4777, 0.2841], ["Yb", "2i", 0.0689, 0.9612, 0.7816], ["Yb", "2i", 0.4367, 0.777, 0.4744], ["Yb", "2i", 0.4408, 0.2869, 0.9663], ["S", "2i", 0.1081, 0.5633, 0.9551], ["S", "2i", 0.1247, 0.0893, 0.4384], ["S", "2i", 0.2439, 0.0136, 0.0098], ["S", "2i", 0.2451, 0.5133, 0.5105], ["S", "2i", 0.2511, 0.7404, 0.2432], ["S", "2i", 0.2608, 0.2302, 0.7431], ["S", "2i", 0.3627, 0.1684, 0.3161], ["S", "2i", 0.3885, 0.6735, 0.7995]], "relaxed_in": "r²SCAN", "starting_structure": "a calculated one from the Materials Project"}, "ground_state": {"method": "r²SCAN", "program": "dft", "energy_above_hull_meV_per_atom": 92, "magnetic_order": "ferromagnetic"}, "notes_on_the_results": {"notes": ["The force constants of the relaxed, squeezed and stretched cells couldn't all be had. The electrons, or their response, did not reach self-consistency.", "The remaining notes are on the crystal's structure and ground state.", "The crystal's relaxation began in space group C2/c with 6 atoms in the primitive cell, and didn't keep that symmetry.", "Another structure of this formula, one built by analogy with a form of LaS₂, in space group Pnma, lies 39 meV per atom below the crystal.", "With an open 4f shell on Yb, the crystal may really have a gap: in our tests r²SCAN left none in NaYbS₂, to which HSE06 gave 2.2 eV."]}, "run_times": {"this_calculation": ["r²SCAN relaxation in a fixed cell, with its SCF unconverged, 8 runs (24 atoms, 210 k-points, spin-polarised): 12 to 16 min each on 16 vCPUs (AMD EPYC), summing to 1.8 h.", "r²SCAN relaxation in a fixed cell, 9 runs (24 atoms, 210 k-points, spin-polarised): from 38 min (3 steps) to 3.1 h (10 steps) on 32 vCPUs (Intel Xeon), summing to 18 h.", "r²SCAN relaxation in a fixed cell, 2 runs (24 atoms, 210 k-points, spin-polarised, 6 steps): 34 to 39 min each on 16 vCPUs (AMD EPYC).", "r²SCAN finite-difference Γ-point phonons with their ground state, with its SCF unconverged, 3 runs (24 atoms, 210 k-points, spin-polarised): 16 min to 5.8 h each on 16 vCPUs (Intel Xeon), summing to 6.5 h.", "Together these used 723 vCPU-hours."]}}